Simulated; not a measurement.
{"formula": "Ba5RhAg2O", "space_group": "Cmc2_1", "property": "band gap", "method": {"name": "HSE06, without phonons or spin–orbit coupling", "program": "dft", "known_error": "In our tests HSE06 closed several narrow gaps, of up to 0.3 eV, and an optical one of 0.75 eV. A zero can also be false where the real crystal has a lower symmetry."}, "notes": ["The calculation keeps the crystal's symmetry, so it could miss a gap that needs orbitals or charges to order, or atoms to pair."], "structure": {"cell": {"a": 4.532, "b": 20.108, "c": 14.281}, "sites": [["Ba", "4a", 0, 0.0008, 0], ["Ba", "4a", 0, 0.1566, 0.2407], ["Ba", "4a", 0, 0.1817, 0.6118], ["Ba", "4a", 0, 0.2075, 0.9012], ["Ba", "4a", 0, 0.4557, 0.2297], ["Rh", "4a", 0, 0.295, 0.2594], ["Ag", "4a", 0, 0.3745, 0.5534], ["Ag", "4a", 0, 0.3864, 0.9136], ["O", "4a", 0, 0.0559, 0.6466]], "relaxed_in": "r²SCAN", "starting_structure": "a calculated one from the Alexandria database"}, "values": {"band_gap_eV": 0.0}, "ground_state": {"method": "r²SCAN", "program": "dft", "energy_above_hull_meV_per_atom": 46, "band_gap_eV": 0.0, "magnetic_order": "none"}, "run_times": {"this_property": ["HSE06 single point with band energies (18 atoms, 24 k-points, bands at 12 k-points): 3.5 min on 32 vCPUs (Intel Xeon).", "HSE06 single point (18 atoms, 24 k-points): 37 s on 32 vCPUs (AMD EPYC).", "Together these used 2.2 vCPU-hours."]}}